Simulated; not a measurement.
{"formula": "AgMg(SO4)2", "space_group": "P-1", "property": "Bader charges", "method": {"name": "r²SCAN, with Bader's analysis of the density", "program": "our DFT code", "known_error": "In our tests on over 100 crystals, our DFT code's and VASP's mean charges of an element differed by 0.01 e in the median, and by about 0.3 e at most, in perchlorates, where our DFT code's match a calculation with all the electrons."}, "notes": ["Sites are numbered by element in the order of the structure's list, and are given only where an element's atoms differ by 0.05 e or more.", "A Bader charge is not an oxidation state: in a salt it's usually smaller, and in an alloy it also counts how the atoms share the space.", "Our own script averages the atoms' charges, and gives any maximum of the density on a bond between two like atoms of a non-metal or metalloid to those atoms.", "The remaining notes are on the crystal's structure and ground state.", "r²SCAN can choose the wrong magnetic order, or give one to a crystal that really has none."], "caution": "The crystal's structure or ground state is in some doubt; see the notes after the results.", "values": {"mean_charges_e": {"Ag": 1.1, "Mg": 1.8, "S": 4.1, "O": -1.39}, "charges_of_unlike_sites_e": {"O1": -1.45, "O2": -1.28, "O3": -1.45, "O4": -1.37}, "mean_basin_volumes_Å3": {"Ag": 18.3, "Mg": 4.9, "S": 3.4, "O": 14.5}}, "structure": {"cell": {"a": 4.809, "b": 4.98, "c": 7.31, "alpha": 77.04, "beta": 72.36, "gamma": 61.81}, "sites": [["Ag", "1a", 0, 0, 0], ["Mg", "1h", 0.5, 0.5, 0.5], ["S", "2i", 0.2398, 0.2115, 0.2541], ["O", "2i", 0.0587, 0.5428, 0.6529], ["O", "2i", 0.2304, 0.2321, 0.0492], ["O", "2i", 0.2803, 0.9076, 0.3477], ["O", "2i", 0.4781, 0.7338, 0.7488]], "relaxed_in": "r²SCAN", "starting_structure": "a calculated one from the Alexandria database"}, "ground_state": {"method": "r²SCAN", "program": "our DFT code", "energy_above_hull_meV_per_atom": 65, "magnetic_order": "antiferromagnetic"}, "notes_on_the_results": {"notes": ["The remaining notes are on the crystal's structure and ground state.", "The crystal's relaxation began in space group R-3 with 12 atoms in the primitive cell, and didn't keep that symmetry.", "The crystal lies 65 meV per atom above another structure of this formula, one built by analogy with a form of CuMgS₂O₈, in space group P2_1/c.", "Without a U, the gap in r²SCAN of a compound with moments on an open d shell can be several times too narrow."]}, "run_times": {"this_property": ["Our DFT code, r²SCAN single point with Bader charges (24 atoms, 140 k-points, spin-polarised): 26 s on 16 vCPUs (AMD EPYC)."]}}